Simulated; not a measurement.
{"series": "Selective deposition: a molecule's loss from a layer of each inhibitor on wurtzite CoO(0001) with 5.7 bridging OH per nm² (a model of cobalt's native oxide), by H₂ [hydrogen]", "what_changes": "the inhibitor", "about": "These values are gathered from the members' own records, and the series may have further members that aren't given here. A pair of members is compared in the methods that have both. The methods disagree on it if two put it in opposite orders, each by more than any stated margin, and it's otherwise too close to tell if one is within that margin. Signs are counted likewise. A percentage is null where the mean size is within the margin. Agreement between methods doesn't show that they're right.", "quantities": [{"quantity": "the energy of the fastest reaction's top, from the reactants, in eV", "methods_and_checks": ["Each member is the first loss from one small, full layer, of a molecule from its better-held half (or of the nearest pairs, for a disulfide). A molecule's going back as it came is left out of the losses by heat. Which sorts were searched depends on what lies near those molecules, such as a proton of the face's, so a difference between members may be their packings' doing. A lower path, or another reaction altogether, may exist. Plane-wave PAW DFT on slabs in the DFT code. Learned potentials proposed the structures, r²SCAN+rVV10 converged them, and any other method is a single point on those. Energies have no zero-point terms. The fastest of the searched reactions is taken for each member, by transition-state theory at 250 °C and 10 Pa, so its sort can change along the series. No rate can exceed the gas's collisions with a site. A star marks what is bound to the surface, and an amorphous face is one small patch, whose sites may not be typical. A product can fall back until its by-product leaves, or until a further step uses it up, which is assumed to take a second. An H atom that splits off an arriving molecule on a metal is assumed not to return. This method's transition states missed our check against measurements: r²SCAN+rVV10 put 18 of 19, mostly of small molecules on silicon and metals, lower against the gas than experiments do, and was off by 0.38 eV on average (76% of their mean size, or 3.7 decades in a rate at 250 °C), and rev-vdW-DF2 by 0.30 eV (59%). A second check judged r²SCAN+rVV10's mean errors by pass marks that we fixed beforehand. Its measurements are mostly of small molecules, and its desorptions mostly of weakly bound ones, near 200 K. The 55 free-energy barriers to desorption from metals were 22% off, mostly too high, which passes, but is no better than guessing one value for all (rev-vdW-DF2 was 30% off, mostly too low, and misses). Without Au and Ag r²SCAN+rVV10's error is 32%, which would miss. The 31 on bare oxides and graphite were 18% off, which passes (rev-vdW-DF2 was 29% off, and misses). The 20 prefactors of desorption were 1.5 decades off, mostly too high, which only just passes, but is no better than guessing one value for all. The 16 free-energy barriers to a first reaction on metals were 26% off, mostly too low, which misses (rev-vdW-DF2 was 26% off, mostly too low, and misses). The 14 free-energy barriers to a layer's decomposition on metals were 51% off, mostly too high, which misses, and is no better than guessing one value for all (rev-vdW-DF2 was 50% off, and misses). The worst was four times too high, in a perfect layer that left its fragments no free site, and 3 more layers gave no value. The 10 chances that a precursor reacts at a collision were 4.2 decades off, too high in 8, which misses, and is no better than guessing one value for all (rev-vdW-DF2 was 4.0 decades off, too high in 8, and misses). About half of those references are our estimates from the dose that saturates a face, whereas the calculation is for its best site. The 12 chances that H₂ or CH₄ reacts at a collision with a metal were 1.6 decades off, too high in 12, which passes (rev-vdW-DF2 was 1.0 decades off, too high in 10, and passes). The 43 full layers' densities were 27% off, which misses. On metals the outcome was right for 42 of 43 molecules that react on heating, and 18 of 27 that leave whole, which misses. Another 5 of its slowest cases hadn't ended. No rate was checked for a precursor of Mo, Ru or Hf, on a native oxide, or for any precursor on a layer. These are calculated steps on ideal slabs, and no forecast of whether or where a film grows, even where the methods agree. A rule that we built on such steps called 22 of 50 published cases of selective deposition rightly (44%), where always saying “no selectivity” gets 25. On the cobalt oxide, rev-vdW-DF2 and optB88-vdW nearly close the slab's gap (to 0.1 and 0.2 eV, against 0.9 in r²SCAN+rVV10 and 2.6 in HSE06-D3(BJ)), so their values there deserve less trust. For two layers' loss by heat they put the products 0.4 to 1.1 eV (18 to 36%) below r²SCAN+rVV10's, where HSE06-D3(BJ) put them 0.3 eV above."], "members": [{"member": "AcOH [acetic acid]", "note": "C₂H₃O₂* + H₂ → AcOH + H*. A stretch of its way has no located saddle, and a higher one may lie there. Its saddle is very loose, or another motion's. In r²SCAN+rVV10 its products lie 1.27 eV above that top, which can matter more to its rate. ", "r²SCAN+rVV10": 0.81, "rev-vdW-DF2": 0.81, "optB88-vdW": 0.82, "HSE06-D3(BJ)": 0.86}, {"member": "BuSH [butanethiol]", "note": "C₄H₉S* + H₂ → BuSH + H*. Bonds changed as its surface was relaxed, so that may differ from its description. Its saddle is DFT's version of a proposed path's top, and wasn't joined to the reactants and the product, so a higher one may lie on the way. In r²SCAN+rVV10 its products lie 0.66 eV above that top, which can matter more to its rate.", "r²SCAN+rVV10": 1.17, "rev-vdW-DF2": 1.0, "optB88-vdW": 1.04, "HSE06-D3(BJ)": 1.3}, {"member": "SiMe₂(NMe₂)₂ [bis(dimethylamino)dimethylsilane]", "note": "C₄H₁₂NOSi* + H₂ → C₄H₁₃NOSi + H*. In r²SCAN+rVV10 its products lie 0.98 eV above that top, which can matter more to its rate.", "r²SCAN+rVV10": 0.71, "rev-vdW-DF2": 0.54, "optB88-vdW": 0.62, "HSE06-D3(BJ)": 0.74}, {"member": "SiMe₃(NMe₂) [(dimethylamino)trimethylsilane]", "note": "C₃H₉OSi* + H₂ → C₃H₁₀OSi + H*. In r²SCAN+rVV10 its products lie 0.96 eV above that top, which can matter more to its rate.", "r²SCAN+rVV10": 0.71, "rev-vdW-DF2": 0.55, "optB88-vdW": 0.63, "HSE06-D3(BJ)": 0.75}, {"member": "aniline", "note": "C₆H₆N* + H₂ → aniline + H*. Bonds changed as its surface was relaxed, so that may differ from its description. In r²SCAN+rVV10 its products lie 0.64 eV above that top, which can matter more to its rate. The face has rearranged under the bound molecule, in that 1 of its Co–C bonds parted. The binding includes that, and no barrier to it was searched for. ", "r²SCAN+rVV10": 0.41, "rev-vdW-DF2": 0.37, "optB88-vdW": 0.39, "HSE06-D3(BJ)": 0.41}]}, {"quantity": "the fastest reaction's barrier from the bound molecule, in eV"}, {"quantity": "the fastest reaction's effective free-energy barrier G at 250 °C and 10 Pa, in eV, such that its rate for a site is (kT/h) exp(−G/kT)"}]}